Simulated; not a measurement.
{"formula": "Tl2SiSe2S", "space_group": "C2/m", "property": "refractive index and optical absorption", "method": {"name": "r²SCAN+rVV10 by independent particles, moved to HSE06's gap, without excitons, local fields, phonons or spin–orbit coupling", "program": "dft", "known_error": "In our tests on 54 crystals with direct gaps over 1.2 eV, it missed the refractive index measured below the gap by 3% on average, while Abbe numbers were about a quarter too high, and absorption near the edge was often only half the measured."}, "notes": ["If p, d or f levels of Tl form a band edge, spin–orbit coupling mixes them, which can brighten a weak or forbidden transition, though not one that parity forbids, and can shrink the spread between polarisations.", "The onsets share the error of HSE06's gap. In our tests on 56 compounds of Tl, Pb or Bi, HSE06 without spin–orbit coupling missed the measured gap by 0.5 eV on average, and was usually too wide.", "Coordinates of k are in the reciprocal axes of the conventional cell.", "The remaining notes are on the crystal's structure and ground state.", "The gap in r²SCAN+rVV10 is typically 20 to 30% too narrow, by our tests.", "With spin–orbit coupling a gap in r²SCAN+rVV10 is usually too narrow, so it needn't be nearer the real one than the gap without."], "caution": "Some of these results are doubtful; see the notes after them.", "values": {"refractive_index_at_long_wavelengths": 2.74, "electronic_permittivity": 7.49, "refractive_index_at_589_nm": 3.1, "refractive_index_at_589_nm_by_polarisation": {"along b": 2.96, "at 15° from a": 3.06, "at 48° from c": 3.28}, "birefringence_at_long_wavelengths": 0.206, "birefringence_at_589_nm": 0.322, "abbe_number": null, "onset_of_direct_absorption_at_1_per_μm_eV": 2.29, "onset_above_band_gap_eV": 0.08, "onset_of_direct_absorption_at_10_per_μm_eV": 2.67, "direct_absorption_at_589_nm_per_μm": 0, "efficiency_of_an_ideal_solar_cell_0.5_μm_thick_by_direct_absorption_percent": 16.1}, "structure": {"cell": {"a": 12.594, "b": 6.688, "c": 9.357, "beta": 122.17}, "sites": [["Tl", "4i", 0.1119, 0, 0.3907], ["Tl", "4i", 0.2906, 0, 0.1683], ["Si", "4i", 0.3932, 0, 0.8279], ["Se", "4i", 0.1947, 0, 0.7661], ["Se", "4i", 0.4104, 0, 0.6023], ["S", "4g", 0, 0.2573, 0]], "relaxed_in": "r²SCAN+rVV10", "starting_structure": "a calculated one from the Open Quantum Materials Database"}, "ground_state": {"method": "r²SCAN+rVV10", "program": "dft", "energy_above_hull_meV_per_atom": 0, "magnetic_order": "none"}, "notes_on_the_results": {"notes": ["Every transition is moved up by 0.31 eV, which makes the least direct gap 2.22 eV, as in HSE06. That is also its band gap, to within 0.02 eV.", "The transition across r²SCAN+rVV10's least direct gap, at a point near k = (0.03, 0.55, 0), is weak: its Kane energy 2|p|²/m is 0.21 eV, as a mean over polarisations. The first transition at that point whose mean Kane energy is 1 eV or more lies 0.90 eV higher.", "Some polarisation reaches 1 per μm at 2.26 eV, and at 2.39 eV all of them do, a spread of 0.14 eV. The first polarisation lies at 22° from c and the last along b, 90° apart.", "Up to 9 eV, the mean ε₂, smoothed by 0.1 eV, has a peak of 12 at 4.4 eV.", "The mean index rises by 0.4770 from 656 to 486 nm, for an Abbe number of 4.4, which doesn't count, since the crystal absorbs at or near those wavelengths.", "Sunlight (AM1.5G) offers 10.5 mA/cm² above the band gap of 2.21 eV, of which a film 500 nm thick on a mirror, with no reflection at its front, absorbs 9.2. With only the radiative loss of a perfect absorber with that gap, a film's efficiency would be 16.1%.", "Spin–orbit coupling, which is left out, narrows the least direct gap by 0.17 eV, and may move the onsets by as much. The absorption at 589 nm could then be much stronger."]}, "run_times": {"this_property": ["HSE06 single point with band energies (12 atoms, 36 k-points, bands at 8 k-points): 41 s on 16 vCPUs (Intel Xeon).", "r²SCAN+rVV10 single point with independent-particle optics (12 atoms, 60 k-points, 128 bands, k·p interpolation between the k-points): 93 s on 4 vCPUs (Intel Xeon).", "r²SCAN+rVV10 single point with independent-particle optics (12 atoms, 60 k-points, 1 k-point for the optics, 23 empty bands): 58 s on 4 vCPUs (Intel Xeon).", "Together these used 21 vCPU-minutes."]}}